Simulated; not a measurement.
{"formula": "MgRuF6", "space_group": "R-3", "property": "lattice thermal conductivity", "of": {"temperature_K": 600}, "method": {"name": "the phonons' Boltzmann equation with three-phonon, four-phonon and isotope scattering but none by spins, and wave-like tunnelling between branches, on forces from r²SCAN", "program": "The DFT code, phono3py 4.13 and FourPhonon 1.3, with our own scripts for the force constants", "known_error": "Our test against measurement left out runs that failed such a check."}, "notes": ["The crystal is taken as perfectly ordered, and any mixing of its elements on one kind of site, as in a solid solution, would usually lower the conductivity, and greatly if their masses differ widely.", "Wavevectors q are in the reciprocal axes of the conventional cell.", "The remaining notes are on the crystal's structure and ground state.", "r²SCAN can choose the wrong magnetic order, or give one to a crystal that really has none."], "caution": "Some of these results are doubtful; see the notes after them.", "values": {"conductivity_W_per_m_K": null}, "structure": {"cell": {"a": 5.036, "c": 13.68}, "sites": [["Mg", "3a", 0, 0, 0], ["Ru", "3b", 0, 0, 0.5], ["F", "18f", 0.0075, 0.378, 0.2493]], "relaxed_in": "r²SCAN", "starting_structure": "a calculated one, made by putting other elements into a structure from the Materials Project or the Crystallography Open Database and relaxing it with the learned potential PET-OMat"}, "ground_state": {"method": "r²SCAN", "program": "dft", "energy_above_hull_meV_per_atom": 0, "magnetic_order": "antiferromagnetic", "kind_of_order_is_decided_in_this_method": false}, "notes_on_the_results": {"notes": ["The conductivity isn't settled, since the fitted force constants miss the cubic forces by 34.8%, where the limit is 25%. That is a failure of the fit, which in a magnet or a metal can come of the electrons changing their state as the atoms move.", "The solution itself came to 2.94 W/(m K), as a mean over directions. That and the figures below may be far off, and count as no values. The force constants were fitted to the forces in 84 randomly displaced supercells, with Born charges found by perturbation theory with PBEsol+U, on the crystal as relaxed in that, with a U of 3.5 eV on Ru.", "By direction, the solution came to 2.58 W/(m K) in the plane of a and b, and 3.68 along c.", "The forces are those of the antiferromagnetic state that was calculated, at 0 K. Its spins then have less symmetry than the crystal, so the fit averages the force constants over their domains, and misses the harmonic forces by 3.6%. Heat that the spins carry is left out, and so is their scattering of phonons. That scattering would lower the lattice's part, above all where the spins are disordered. In our test at 300 K, MnF₂, MnO and MnTe, and NiO and Fe₂O₃ with a U, came out at 0.7 to 1.4 times their measured conductivities, but Cr₂O₃ at 3.4 times.", "The heat capacity is 3.13 MJ/(m³ K). In displacements as large as classical thermal motion's, the cubic forces are 26% of the harmonic ones. The strongest bonds set that figure, which says little of a loosely held atom. Over all the modes, most of which carry little heat, the phonons' widths are on average 6.6% of their frequencies. Four-phonon collisions make 17% of the scattering of those that carry the heat.", "Half of the heat is carried by phonons below 71 cm⁻¹, and nine tenths below 276, in a spectrum that reaches 686. Half is carried by free paths of over 6.5 nm, in modes that hold 2.2% of the heat capacity. Half is carried by phonons that are faster than 3.0 km/s, and half by those that live longer than 2.1 ps. These medians follow whichever modes still carry the heat, so more scattering can raise them.", "By frequency, in steps of 50 cm⁻¹ from zero, the shares of the heat are 32, 42, 8, 3, 4, 4, 0, 1 and 1%, with 4% above 450. By branch, counted from the lowest at each wavevector, the first 6 carry 31, 31, 17, 1, 1 and 3%, and the other 18 together 17%.", "These are the 8 modes with the largest shares of the heat on this mesh of 1,089 wavevectors, each with its number of equivalent wavevectors, its frequency, speed and lifetime, and their joint share: branch 2 at q = (1/11, 0, 0), ×6, 21 cm⁻¹, 4.2 km/s, 16 ps, 4.6%; branch 2 at q = (0, 1/11, 1/3), ×6, 30 cm⁻¹, 3.3 km/s, 16 ps, 2.7%; branch 1 at q = (1/11, 0, 0), ×6, 18 cm⁻¹, 3.8 km/s, 9.3 ps, 2.1%; branch 3 at q = (1/11, 0, 0), ×6, 29 cm⁻¹, 4.9 km/s, 5.2 ps, 2.0%; branch 3 at q = (0, 0, 1/3), ×2, 37 cm⁻¹, 4.5 km/s, 10 ps, 1.5%; branch 2 at q = (1/11, 1/11, 1/3), ×6, 42 cm⁻¹, 3.9 km/s, 7.3 ps, 1.4%; branch 3 at q = (1/11, 0, 1/3), ×6, 47 cm⁻¹, 4.6 km/s, 4.0 ps, 1.4%; branch 2 at q = (2/11, 0, 0), ×6, 41 cm⁻¹, 4.0 km/s, 5.8 ps, 1.1%. The modes nearest Γ also stand for the longer waves that the mesh misses, so their shares, and those of the lowest frequencies, depend on the mesh. The four-phonon rates are sampled at random, so the lifetime and share of a mode that is scattered mostly that way can be far off.", "It would be 18% higher without four-phonon scattering, the same with one isotope of each element, and 1% lower by relaxation times, which treat every collision as resisting the flow. Tunnelling between modes gives 20% of it, or 0.58 W/(m K), which is left out of the shares of the heat above. Our own correction for the longest sound waves, which phono3py's mesh samples poorly, gives 7% of the conductivity. In grains of 100 nm, whose walls scatter every phonon, it is 2.68 W/(m K), or 91% as much. That includes 0.58 W/(m K) of tunnelling, which was calculated again with the walls' scattering added to the modes' widths. Of the heat in those grains, tunnelling aside, half is carried below 76 cm⁻¹ and nine tenths below 287, and the lowest three branches carry 76%. With tunnelling, the conductivity within such a grain is 2.38 W/(m K) along a, 2.38 along b and 3.30 along c. Tunnelling isn't calculated again for the mean values without four-phonon scattering and with one isotope of each element, but is held at 0.58 W/(m K).", "By the fitted force constants, the lowest optical mode at Γ is 122 cm⁻¹, with 100% of its kinetic energy on F; and the lowest mode of the waves that double the cell, at q = (0, 1/2, 1), is 73 cm⁻¹, with 48% of its kinetic energy on Ru, 41% on F and 11% on Mg. A mode can be low because its atoms are heavy, so these shares needn't show which atom is held most loosely.", "At 600 K its phonons are strongly damped. Heat then also shifts their frequencies, which is left out, and can change the value by a third or more.", "A separate calculation of its harmonic spectrum, by frozen waves, found no imaginary mode at its own wavevectors.", "The remaining notes are on the crystal's structure and ground state.", "The magnetic order is undecided, since the lowest states are too close to rank with confidence.", "A distortion to a lower symmetry strains the crystal by up to 1.0% and shifts atoms by up to 0.03 Å, which is averaged out in the structure that is given.", "Without a U, the gap in r²SCAN of a compound with moments on an open d shell can be several times too narrow.", "The ground state leaves out spin–orbit coupling, which is strong on Ru, and can change or remove the moments, and with them the order and any gap."]}, "run_times": {"this_property": ["Drawing of randomly displaced supercells: 2 s on 4 vCPUs (AMD EPYC).", "r²SCAN single point, 88 runs (spin-polarised): from 25 s (48 atoms, 2×2×2 k-mesh) to 2.5 min (80 atoms, 18 k-points) on 16 vCPUs (AMD EPYC), summing to 96 min.", "PBEsol+U single point, 4 runs (16 atoms, spin-polarised): from 8 s (24 k-points, light settings) to 16 s (60 k-points) on 4 vCPUs (AMD EPYC), summing to 45 s.", "PBEsol+U single point (16 atoms, 210 k-points, spin-polarised): 19 s on 16 vCPUs (AMD EPYC).", "PBEsol+U search for the lowest filling of the orbitals, 2 runs (16 atoms, 18 k-points, spin-polarised, light settings): 7 to 40 s each on 4 vCPUs (AMD EPYC).", "PBEsol+U relaxation (16 atoms, 60 k-points, spin-polarised, 8 steps): 16 s on 16 vCPUs (AMD EPYC).", "PBEsol+U single point with band energies, 2 runs (16 atoms, 210 k-points, spin-polarised): 17 s (bands at 29 k-points) and 25 s (bands at 133 k-points) on 16 vCPUs (AMD EPYC).", "PBEsol+U DFPT permittivity and Born charges with their ground state (16 atoms, 80 k-points, further k-points of its own for the field's response, spin-polarised): 86 s on 16 vCPUs (AMD EPYC).", "phono3py and FourPhonon, phonon Boltzmann transport with three-phonon scattering and randomly sampled four-phonon processes, after a fit of force constants to given forces (8 atoms, 1,089 three-phonon q-points): 4.9 min on 16 vCPUs (AMD EPYC).", "Together these used 28 vCPU-hours."]}}